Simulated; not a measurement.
{"formula": "Y6SeO12", "space_group": "R-3", "property": "point defect", "of": {"defect": "Hf on Y's site"}, "method": {"name": "r²SCAN supercell at one k-point, searched from several starting structures in PBEsol, relaxed in VASP, given its energies by single points in our DFT code, corrected for its size, and set against HSE06's band edges", "program": "VASP 6.6.1 for the supercells' structures, with our DFT code for their energies, our DFT code for the band edges and the permittivity, and pydefect 0.10.1 for the correction", "known_error": "Twenty donors' levels were 0.15 eV from measured ones on average, but the seven deeper than 0.1 eV were 0.4 off and the worst 1.4; formation energies were 0.5 eV off for Schottky and Frenkel pairs, nearly all in halides, and a like calculation of neutral oxygen vacancies was 0.8 eV off. All those tests but the oxygen vacancies' had VASP's energies for the supercells, and not our DFT code's. The cells weren't relaxed again in our DFT code, which would usually change the energies only slightly."}, "notes": ["Charges from +1 to −1 were calculated, in a supercell of 76 atoms whose images lie 9.7 Å apart. There, at one mean-value k-point, away from Γ, VASP relaxed eleven defect structures with PBEsol, and then, with r²SCAN, the best at each charge that the defect held. A relaxation stops, often at its first step in the second functional, once it is predicted to gain under 4 meV more in the first or 8 meV in the second, and that gain is counted. One that runs out of steps may have up to 50 meV left. The size correction (after Kumagai and Oba) uses a static permittivity of 14.3 to 15.6 by axis.", "Where Hf has a partly filled d or f shell, its levels are less sure, since r²SCAN misplaces such a shell.", "Each charge's spin was chosen at a k-point that splits degenerate levels, and in PBEsol unless another came close there, so a higher one may be the true one. Only the nearest neighbours are listed, so longer bonds may be left out. HSE06 often makes so wide a gap too narrow, by a few tenths of an eV or, in the widest, by over 2 eV, so levels may lie further from one edge or both than is given, and one just inside the true gap may be missed. The edges' error also passes into the formation energies of charged states, and of those with a shallow or localised carrier.", "Spin–orbit coupling is left out, though it is strong in the 5d shell of Hf, so any level or spin that involves that shell is less sure.", "The remaining notes are on the crystal's structure and ground state.", "The gap in r²SCAN is typically 20 to 30% too narrow, by our tests."], "caution": "Some of these results are doubtful; see the notes after them.", "values": {"host_band_gap_eV": 3.92, "stable_charges": [1], "further_charges_may_be_stable": true, "transition_levels": [], "formation_energy_with_fermi_level_at_valence_band_top_eV": {"+1": -1.38}, "formation_energy_with_fermi_level_in_mid_gap_eV": 0.58, "growth_for_these_energies": {"chemical_potentials_from_elements_at_0_K_eV": {"Hf": -10.38, "Y": -8.73}, "in_equilibrium_with": ["the phases into which the crystal would decompose, in its place", "solid Y₂O₃ from the Materials Project", "solid Y₂O₂(SeO₄) (structure by analogy)", "solid Y₄Hf₃O₁₂ from our own calculations", "solid Y₂(SeO₃)₃ (structure by analogy)"]}}, "structure": {"cell": {"a": 9.664, "c": 9.29}, "sites": [["Y", "18f", 0.045, 0.2554, 0.6456], ["Se", "3a", 0, 0, 0], ["O", "18f", 0.0337, 0.2266, 0.4033], ["O", "18f", 0.0436, 0.1772, 0.8925]], "relaxed_in": "r²SCAN", "starting_structure": "a guess, made by putting other elements into another crystal's structure, and relaxing or resizing it with learned potentials"}, "ground_state": {"method": "r²SCAN", "program": "our DFT code", "energy_above_hull_meV_per_atom": 8, "magnetic_order": "none"}, "notes_on_the_results": {"notes": ["Aligned by the mean electrostatic potential, HSE06's valence-band top lies 0.77 eV below r²SCAN's, and its conduction-band bottom 0.42 eV above r²SCAN's, whose gap is 2.72 eV with the supercell's settings. Unless it is said below, a deep level stays put while those edges move, so its depth changes by that edge's shift.", "The formation energies and levels are from single points in our DFT code with r²SCAN, at the same k-point, on the structures that VASP relaxed: the perfect cell's and the defect's at charges of +1, 0 and −1. The elements' energies are our DFT code's too, as the chemical potentials are. The structures, the spins, the orbitals that decide which states count and the relaxation that follows a capture are VASP's. So are r²SCAN's own gap and band edges above.", "At a charge of +1, it has 7 O at 2.03 to 2.57 Å, where Y had 7 O at 2.17 to 2.61 Å. At a charge of −1, it has 7 O at 2.02 to 2.53 Å, where Y had 7 O at 2.17 to 2.61 Å.", "By these energies the crystal can't form from O₂ at 1000 K and 1 bar (−1.10 eV for O), so, of the growths that its competing phases allow, the one that needs the least of that gas is taken, whether or not it is the best. These energies put the crystal 8 meV per atom above its competing phases of other formulas, which is within the functional's error, so it is taken as level with them, which narrows the chemical potentials' range or fixes them.", "The following capture's numbers are only for information, and aren't settled, since the energy of one of its two charges isn't. At a charge of −1 the defect can capture a hole from the valence-band top, which frees 2.13 eV. The atoms then move, by 2.9 amu^½ Å in mass-weighted distance, and give 0.94 eV to phonons, so the emission peaks at 1.19 eV. Of that relaxation, 0.29 eV is the correction for the cell's size, mostly for the ions' polarisation beyond it. The motion and its forces are only those within the cell. By the forces that set off that motion, the phonons' mean energy is 55 meV, and so the Huang–Rhys factor is 17. That makes the band 0.53 eV wide at half its height in the cold, and 0.60 eV at 300 K. The two states' parabolas cross 0.38 eV up, which is the classical barrier to capture without light. Any error in HSE06's gap passes into these energies. This capture is at the level (0/−1), 2.13 eV above the valence-band top and 1.79 eV below the conduction-band bottom. That isn't among the levels above, since the state at a charge of 0 misses being stable by 0.35 eV where it comes nearest. In that state, with one unpaired electron and 89% of the atoms' spin on six O and one Se, it has 7 O at 2.04 to 2.44 Å, where Y had 7 O at 2.17 to 2.61 Å.", "At a charge of −1, but for the move of the conduction-band bottom to HSE06's, electrons are bound hardly more deeply than in the perfect crystal, if at all, and may lie on the host. So that charge isn't counted. Whether a charge more negative than +1 is stable isn't known, since that turns on an energy that this method can't give.", "These numbers aren't settled, and are only for information. With the Fermi level at the valence-band top, the formation energy came out at 1.45 eV at a charge of 0 and 3.58 eV at −1. Counted from the valence-band top, the runs put the level (+1/−1) at 2.48 eV.", "With the Fermi level less than 1.38 eV above the valence-band top its energy is below zero, so it would form until it had pushed the Fermi level back."]}, "run_times": {"this_property": ["Our DFT code, r²SCAN single point (19 atoms, 54 k-points): 7 s on 4 vCPUs (Intel Xeon).", "Our DFT code, HSE06 single point with band energies (19 atoms, 54 k-points, bands at 1 k-point): 68 s on 16 vCPUs (Intel Xeon).", "Our DFT code, r²SCAN single point with band energies (19 atoms, 100 k-points, bands at 4 k-points): 12 s on 4 vCPUs (Intel Xeon).", "Our DFT code, r²SCAN DFPT Γ-point phonons, permittivity and Born charges with their ground state (19 atoms, 81 k-points, further k-points of its own for the field's response): 54 s on 16 vCPUs (AMD EPYC).", "pydefect, finite-size charge corrections, 11 runs: 2 to 4 s each on 4 vCPUs (AMD EPYC), summing to 31 s.", "Our DFT code, r²SCAN single point, 4 runs (76 atoms, 1 k-point): from 34 s (charged cell) to 67 s (spin-polarised) on 4 vCPUs (Intel Xeon), summing to 3.0 min.", "Its runs, timed or not, include those on the perfect crystal, and any on an element, but not those behind its hull of competing phases."]}}